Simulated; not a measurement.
{"formula": "Mn6AlGe", "space_group": "P4/mmm", "property": "relaxed structure and formation energy", "method": {"name": "r²SCAN", "program": "dft", "known_error": "On magnetic metals in our tests, it missed measured formation enthalpies by 0.08 eV per atom and volumes by 2% on average. Its competing phases and elements may have used any of our builds. Put on one zero, their energies agreed within 0.13 meV per atom in nine of ten, but about one magnetic run in fifty ended in another state."}, "notes": ["A learned potential took the relaxation's first steps, and DFT finished it. No distortion of lower symmetry was looked for, except any that an order of spins or orbitals brings, so the crystal may be unstable against one.", "The hull is built from a list of measured and predicted phases of these elements, in the same method. Most of those were relaxed by a learned potential and then loosely by DFT, which in a few left the potential's cell as it was.", "In our tests the cohesive energies of 22 transition metals missed by 0.4 eV per atom on average, and a compound carries its elements' errors in proportion.", "The states at the Fermi level are averaged over about 0.1 eV.", "A label such as Mn1 counts that element's sites, in the structure's order.", "The formation energy is relative to antiferromagnetic δ-Mn (lower in r²SCAN than its usual form), fcc Al and diamond Ge.", "r²SCAN can give a metal moments that are too large, or that the real one lacks, and can choose the wrong order.", "r²SCAN's large moments on Mn made several metals' volumes over 5% too large in our tests."], "caution": "Some of these results are doubtful; see the notes after them.", "structure": {"cell": {"a": 3.797, "c": 7.263}, "sites": [["Mn", "1a", 0, 0, 0], ["Mn", "1d", 0.5, 0.5, 0.5], ["Mn", "4i", 0, 0.5, 0.2487], ["Al", "1b", 0, 0, 0.5], ["Ge", "1c", 0.5, 0.5, 0]], "relaxed_in": "r²SCAN", "before_relaxation": {"source": "a calculated one from the Open Quantum Materials Database", "space_group": "P4/mmm", "cell": {"a": 4.033, "c": 5.703}, "sites": [["Mn", "1a", 0, 0, 0], ["Mn", "1d", 0.5, 0.5, 0.5], ["Mn", "4i", 0, 0.5, 0.2478], ["Al", "1b", 0, 0, 0.5], ["Ge", "1c", 0.5, 0.5, 0]]}}, "values": {"formation_energy_eV_per_atom": -0.18, "energy_above_hull_meV_per_atom": 0, "cohesive_energy_eV_per_atom": 3.54, "band_gap_eV": 0.0, "states_at_fermi_level_per_eV_per_atom": 0.46, "unenhanced_sommerfeld_coefficient_mJ_per_K2_per_mol_of_atoms": 1.09, "density_g_per_cm3": 6.81, "volume_Å3_per_atom": 13.09, "magnetic_order": "ferrimagnetic", "kind_of_order_is_decided_in_this_method": null, "net_moment_μB_per_formula_unit": 3.1, "dimensions_of_bonding": 3, "is_polar": false, "nearest_neighbours_Å": {"Mn–Ge": 2.62, "Mn–Mn": 2.62, "Mn–Al": 2.63}, "neighbours": {"Mn1": "8 Mn at 2.62 Å and 4 Ge at 2.68 Å [cuboctahedron]", "Mn2": "8 Mn at 2.63 Å and 4 Al at 2.68 Å [cuboctahedron]", "Mn3": "8 Mn (2 at 2.62, 2 at 2.63 and 4 at 2.68 Å), 2 Ge at 2.62 Å and 2 Al at 2.63 Å [cuboctahedron]", "Al": "12 Mn (8 at 2.63 and 4 at 2.68 Å) [cuboctahedron]", "Ge": "12 Mn (8 at 2.62 and 4 at 2.68 Å) [cuboctahedron]"}, "shortest_distances_of_other_pairs_Å": {"Al–Al": 3.8, "Ge–Ge": 3.8}, "lowest_mixture_of_other_formulas": [{"formula": "Mn3Al", "space_group": "I4/mmm", "share_of_atoms": 0.5, "formation_energy_eV_per_atom": -0.186, "structure_is_from": "our own calculations"}, {"formula": "Mn5Ge2", "space_group": "Ibam", "share_of_atoms": 0.292, "formation_energy_eV_per_atom": -0.169, "structure_is_from": "the Materials Project"}, {"formula": "Mn4Ge", "space_group": "I4/m", "share_of_atoms": 0.208, "formation_energy_eV_per_atom": -0.132, "structure_is_from": "our own calculations"}], "energy_above_that_mixture_meV_per_atom": -11}, "notes_on_the_results": {"notes": ["The crystal's relaxation moved far from the starting structure.", "Another structure of this formula, one built by analogy with a form of Ni₆AlGe, in space group P4/mmm too but with its atoms arranged differently, lies 43 meV per atom above the crystal.", "The search for the ground state also went on from the structure and moments of another calculation of this crystal, which had ended lower than its usual starts, and whose times aren't counted here.", "An antiferromagnet with a longer period may be lower."]}, "run_times": {"relaxation_and_ground_state": ["The learned potential PET-OMat, first guess at the structure, which DFT may not use (8 atoms): 13 s on 4 vCPUs (Intel Xeon).", "r²SCAN single point, 47 runs (spin-polarised): from 6 s (8 atoms, 72 k-points) to 52 s (16 atoms, 200 k-points, light settings) on 4 vCPUs, summing to 15 min.", "r²SCAN single point, 4 runs (16 atoms, 200 k-points, spin-polarised, light settings): 12 to 34 s each on 16 vCPUs (AMD EPYC), summing to 74 s.", "r²SCAN single point (16 atoms, 200 k-points, spin-polarised, light settings): 4 s on one H100 GPU.", "r²SCAN relaxation, 6 runs (8 atoms, spin-polarised): from 15 s (384 k-points, 2 steps) to 45 s (384 k-points, 7 steps) on 4 vCPUs (Intel Xeon), summing to 3.1 min.", "r²SCAN relaxation, 2 runs (16 atoms, 243 k-points, spin-polarised): 5 s (9 steps) and 9 s (17 steps) on one H100 GPU.", "r²SCAN relaxation, 14 runs (spin-polarised): from 5 s (8 atoms, 384 k-points, 2 steps) to 75 s (16 atoms, 196 k-points, 7 steps) on 16 vCPUs (AMD EPYC), summing to 4.8 min.", "r²SCAN single point (8 atoms, 432 k-points, spin-polarised, light settings): 73 s on 4 vCPUs (Intel Xeon).", "r²SCAN single point with band energies (8 atoms, 810 k-points, bands at 205 k-points, spin-polarised): 35 s on 4 vCPUs (Intel Xeon).", "Together these used 2.9 vCPU-hours and 18 s of an H100."]}}